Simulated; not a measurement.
{"formula": "Al2CS", "space_group": "P-4m2", "property": "point defect", "of": {"defect": "C vacancy"}, "method": {"name": "DD-RSH-CAM supercell at one k-point, with the atoms held where r²SCAN left them after a search in PBEsol, and corrected for its size", "program": "VASP 6.6.1, with our DFT code for the band gap and the permittivities, and pydefect 0.10.1 for the correction", "known_error": "Seven anion vacancies' levels were 0.2 eV from measured ones on average."}, "notes": ["Charges from +4 to +2 were calculated, in a supercell of 64 atoms whose images lie 10.3 Å apart. There, at one mean-value k-point, away from Γ, VASP relaxed seven defect structures with PBEsol, and then, with r²SCAN, the best at each charge that the defect held. A relaxation stops, often at its first step in the second functional, once it is predicted to gain under 4 meV more in the first or 8 meV in the second, and that gain is counted. One that runs out of steps may have up to 50 meV left. The size correction (after Kumagai and Oba) uses a static permittivity of 9.4 to 11.0 by axis."], "caution": "The crystal's structure or ground state is in some doubt; see the notes after the results.", "structure": {"cell": {"a": 3.443, "c": 5.131}, "sites": [["Al", "2g", 0, 0.5, 0.1885], ["C", "1a", 0, 0, 0], ["S", "1c", 0.5, 0.5, 0.5]], "relaxed_in": "r²SCAN", "starting_structure": "a calculated one from the Open Quantum Materials Database"}, "values": {"host_band_gap_eV": 1.53, "stable_charges": null, "transition_levels": [{"charges": "+4/+2", "above_valence_band_eV": 0.38, "below_conduction_band_eV": 1.15}, {"charges": "+2/+1", "above_valence_band_eV": null, "below_conduction_band_eV": null}, {"charges": "+1/0", "above_valence_band_eV": null, "below_conduction_band_eV": null}]}, "ground_state": {"method": "r²SCAN", "program": "our DFT code", "energy_above_hull_meV_per_atom": 48, "magnetic_order": "none"}, "notes_on_the_results": {"notes": ["VASP then ran DD-RSH-CAM on three of the defect's structures and on the perfect cell, with the atoms held. Those are the states that were stable in r²SCAN or might become so, and the hybrid hasn't tested any other charge. The valence-band top is the perfect cell's highest level, moved by r²SCAN's step from its k-point to the true top, and the gap of 1.5 eV is DD-RSH-CAM's by our DFT code. DD-RSH-CAM's share of exact exchange falls from 100% at short range to 16% at long range, which is the inverse of the crystal's electronic permittivity, and is half way between at 0.4 Å.", "The study in r²SCAN has these doubts. With the Fermi level at the valence-band top, S on C's site and a distant vacancy of S together cost 2.1 eV less, so there this vacancy may turn into such a pair. No charge more negative than +2 was calculated. The defect may rearrange again to take more carriers, so which of those are stable isn't known. The hybrid ran only on its structures, so a level beside a charge of +1 and 0 isn't settled here either.", "As the Fermi level rises through the gap, the defect's charge seems to go from +4 to +2, then +1, then 0. (+4/+2) lies 0.38 eV above the valence-band top and 1.15 eV below the conduction-band bottom. It takes more than one electron at once (negative U), and there the charge +3 lies 0.16 eV higher. (+2/+1) is shallow: no supercell had that charge, and a hydrogen-like model with a calculated band mass of 0.28 free-electron masses binds it by roughly 0.15 eV. (+1/0) is shallow: no supercell had that charge, and a hydrogen-like model with a calculated band mass of 0.28 free-electron masses binds it by roughly 0.039 eV. No negative state was found to be stable in the gap.", "Counting from the valence-band top, the study from r²SCAN's energies, in HSE06's gap of 1.2 eV, has (+4/+2) at 0.16 eV; (+2/+1) shallow, about 0.15 eV from the conduction-band bottom by a hydrogen-like model; (+1/0) shallow, about 0.039 eV from the conduction-band bottom by a hydrogen-like model. That puts (+4/+2) 1.03 eV below HSE06's conduction-band bottom. Not all of that study's levels are settled.", "At a charge of +4, its 4 nearest Al (at first 1.97 Å away) move about 0.8 Å outwards. At a charge of +2, its 4 nearest Al (at first 1.97 Å away) move about 0.25 Å outwards.", "No run was made at a charge of +1 and 0, so a deeper state there isn't ruled out. No run was made at a negative charge, since the search stops where PBEsol shows no level of the defect's own for more electrons, so such a state isn't ruled out. No search was made for a distortion that traps its electron on the host's atoms, and one so light is taken to stay free.", "The remaining notes are on the crystal's structure and ground state.", "The crystal lies 48 meV per atom above another structure of this formula, one from OQMD in space group I-42d.", "At its size, the gap in r²SCAN is typically 20 to 40% too narrow, by our tests, and can be under half the real one."]}, "run_times": {"this_property": ["Our DFT code, r²SCAN DFPT permittivity and Born charges with their ground state (4 atoms, 256 k-points, further k-points of its own for the field's response): 18 s on 4 vCPUs (AMD EPYC).", "Our DFT code, RPA@r²SCAN dielectric matrix at one q-point with its ground state (4 atoms, 8 k-points, 546 empty bands, 150 eV screening cutoff): 6 s on 4 vCPUs (Intel Xeon).", "Our DFT code, DD-RSH-CAM single point (4 atoms, 256 k-points): 8 s on 16 vCPUs (Intel Xeon).", "Our DFT code, DD-RSH-CAM's screened stand-in single point with band energies (4 atoms, 256 k-points, bands at 1 k-point): 13 s on 16 vCPUs (Intel Xeon).", "Our DFT code, r²SCAN single point (4 atoms, 150 k-points): 5 s on 4 vCPUs (Intel Xeon).", "Our DFT code, HSE06 single point with band energies (4 atoms, 256 k-points, bands at 1 k-point): 13 s on 16 vCPUs (Intel Xeon).", "Our DFT code, r²SCAN single point with band energies (4 atoms, 432 k-points, bands at 4 k-points): 8 s on 4 vCPUs (Intel Xeon).", "Our DFT code, r²SCAN DFPT Γ-point phonons, permittivity and Born charges with their ground state (4 atoms, 256 k-points, further k-points of its own for the field's response): 20 s on 4 vCPUs (AMD EPYC).", "pydefect, finite-size charge corrections, 13 runs: 2 to 4 s each on 4 vCPUs, summing to 30 s.", "Its runs, timed or not, include those on the perfect crystal, and the semilocal search for the defect's structures."]}}